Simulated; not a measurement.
{"formula": "C7H12O4", "space_group": "P-1", "property": "spin–orbit splittings at the band edges", "method": {"name": "r²SCAN with spin–orbit coupling", "program": "dft", "known_error": "In our tests on 11 semiconductors with no atom heavier than tellurium, r²SCAN's split-off energies were typically 5% under the measured ones (in Carrier and Wei, arXiv:cond-mat/0403409), while its gaps are usually too narrow, and its spin splittings have had only one test against measurement (Sakano et al., arXiv:1205.3005)."}, "notes": ["The bands, and so the gap, were made self-consistent with spin–orbit coupling, with no atom moved.", "The crystal has an inversion, which with time reversal keeps every level twofold, so no band's spins are split.", "Coordinates of k are in the reciprocal axes of the conventional cell.", "The remaining notes are on the crystal's structure and ground state.", "In a crystal of molecules, the gap in r²SCAN+rVV10 was typically 35 to 45% narrower than by G₀W₀ in our tests."], "values": {"r²SCAN_gap_without_the_coupling_eV": 4.24, "r²SCAN_gap_with_the_coupling_eV": 4.24, "valence_top_at": "near k = (0.12, 0.42, 0.29)", "conduction_bottom_at": "near k = (0.42, 0, 0.25)", "valence_spin_splitting_meV": 0, "valence_spin_splitting_coefficient_α_eV_Å": 0, "conduction_spin_splitting_meV": 0, "conduction_spin_splitting_coefficient_α_eV_Å": 0}, "structure": {"cell": {"a": 6.72, "b": 6.7, "c": 8.303, "alpha": 82.55, "beta": 84.46, "gamma": 79.72}, "sites": [["C", "2i", -0.0095, 0.2193, 0.2284], ["C", "2i", 0.0286, 0.373, 0.3367], ["C", "2i", 0.1526, 0.9154, 0.6827], ["C", "2i", 0.1665, 0.5181, 0.2483], ["C", "2i", 0.1903, 0.0968, 0.1631], ["C", "2i", 0.3279, 0.2413, 0.0722], ["C", "2i", 0.3571, 0.4009, 0.1748], ["H", "2i", 0.0907, 0.6997, 0.8762], ["H", "2i", 0.1009, 0.2898, 0.4437], ["H", "2i", 0.1143, 0.5387, 0.6201], ["H", "2i", 0.0877, 0.6139, 0.1484], ["H", "2i", 0.1618, 0.9931, 0.0802], ["H", "2i", 0.2021, 0.62, 0.3298], ["H", "2i", 0.2836, 0.1439, 0.6996], ["H", "2i", 0.2667, 0.0057, 0.2652], ["H", "2i", 0.2555, 0.3217, 0.9637], ["H", "2i", 0.4526, 0.3911, 0.6689], ["H", "2i", 0.4623, 0.7707, 0.4542], ["H", "2i", 0.4761, 0.1597, 0.032], ["O", "2i", 0.1858, 0.0586, 0.7666], ["O", "2i", 0.2323, 0.8931, 0.5459], ["O", "2i", 0.4146, 0.2923, 0.6046], ["O", "2i", 0.4739, 0.5695, 0.802]], "relaxed_in": "r²SCAN+rVV10", "starting_structure": "a measured one from the Crystallography Open Database"}, "ground_state": {"method": "r²SCAN+rVV10", "program": "dft", "energy_above_hull_meV_per_atom": 111, "magnetic_order": "none"}, "notes_on_the_results": {"notes": ["Without the coupling, neither edge is a threefold level that lies clear of the other bands, so no split-off energy is given.", "The remaining notes are on the crystal's structure and ground state.", "Its volume ends 10% smaller and its cell's b ends 7% shorter than in the measured structure from which it began. The calculation leaves out thermal and zero-point expansion."]}, "run_times": {"this_property": ["r²SCAN single point, 2 runs (46 atoms): 7 s (32 k-points) and 18 s (120 k-points) on 16 vCPUs (Intel Xeon).", "r²SCAN single point with band energies, 2 runs (46 atoms, 32 k-points): 15 s (bands at 61 k-points) and 22 s (bands at 104 k-points) on 16 vCPUs (Intel Xeon).", "r²SCAN+SOC single point with band energies (46 atoms, 32 k-points, with a search for the band edges over many further k-points): 35 s on 16 vCPUs (Intel Xeon).", "Together these used 26 vCPU-minutes."]}}